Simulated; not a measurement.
{"formula": "Cu2GaAlSe4", "space_group": "I-42m", "property": "point defect", "of": {"defect": "Si on Al's site"}, "method": {"name": "r²SCAN supercell at one k-point, searched from several starting structures in PBEsol, corrected for its size, and set against HSE06's band edges", "program": "VASP 6.6.1, with our DFT code for the band edges and the permittivity, and pydefect 0.10.1 for the correction"}, "notes": ["Charges from +1 to −1 were calculated, in a supercell of 48 atoms whose images lie 10.4 Å apart. There, at one mean-value k-point, away from Γ, VASP relaxed eleven defect structures with PBEsol, and then, with r²SCAN, the best at each charge that the defect held. A relaxation stops, often at its first step in the second functional, once it is predicted to gain under 4 meV more in the first or 8 meV in the second, and that gain is counted. One that runs out of steps may have up to 50 meV left. The size correction (after Kumagai and Oba) uses a static permittivity of 9.9 to 10.7 by axis.", "Only the nearest neighbours are listed, so longer bonds may be left out.", "The remaining notes are on the crystal's structure and ground state.", "r²SCAN puts Cu's and Ag's filled d levels too high, so such a compound's gap is typically 0.6 to 1.1 eV too narrow, and can close."], "structure": {"cell": {"a": 5.542, "c": 11.294}, "sites": [["Cu", "4d", 0, 0.5, 0.25], ["Ga", "2a", 0, 0, 0], ["Al", "2b", 0, 0, 0.5], ["Se", "8i", 0.2481, 0.2481, 0.3728]], "relaxed_in": "r²SCAN", "starting_structure": "a calculated one from the Alexandria database"}, "values": {"host_band_gap_eV": 1.37, "stable_charges": [1, 0], "transition_levels": [{"charges": "+1/0", "above_valence_band_eV": 1.35, "below_conduction_band_eV": 0.02, "kind": "shallow donor"}], "formation_energy_with_fermi_level_at_valence_band_top_eV": {"+1": -0.05, "0": 1.29, "-1": 2.97}, "formation_energy_with_fermi_level_in_mid_gap_eV": 0.63, "growth_for_these_energies": {"favours_the_defect": "most", "chemical_potentials_from_elements_at_0_K_eV": {"Si": -0.3, "Al": -1.73}, "in_equilibrium_with": ["the phases into which the crystal would decompose, in its place", "solid CuAlSe₂ from the Materials Project", "solid Cu₄Si from our own calculations", "solid SiSe₂ from the Materials Project", "solid Cu₃SiSe₄ from OQMD"]}}, "ground_state": {"method": "r²SCAN", "program": "our DFT code", "energy_above_hull_meV_per_atom": 13, "magnetic_order": "none"}, "notes_on_the_results": {"notes": ["Aligned by the mean electrostatic potential, HSE06's valence-band top lies 0.63 eV below r²SCAN's, and its conduction-band bottom 0.12 eV above r²SCAN's, whose gap is 0.62 eV with the supercell's settings. Unless it is said below, a deep level stays put while those edges move, so its depth changes by that edge's shift.", "The level (+1/0) is shallow: no deeper state of its electron was found by a search that began in PBEsol, and a hydrogen-like model with a calculated band mass of 0.14 free-electron masses binds it by roughly 0.018 eV. No negative state was found to be stable in the gap (though the crossing (+1/−1) lies only 0.14 eV inside the conduction band).", "At a charge of +1, it has 4 Se at 2.35 Å, where Al had 4 Se at 2.42 Å.", "At a charge of −1 it or the atoms near it can rearrange, but the best such structure that was found misses being stable by 0.31 eV where it comes nearest: it has 3 Se at 2.47 to 2.50 Å, 2 Cu at 2.63 to 2.69 Å and 1 Ga at 2.88 Å, where Al had 4 Se at 2.42 Å (of which 1 Se is now 3.91 Å away), and lies 1.6 Å off the site.", "These energies put the crystal 13 meV per atom above its competing phases of other formulas, which is within the functional's error, so it is taken as level with them, which narrows the chemical potentials' range or fixes them.", "With the Fermi level less than 0.05 eV above the valence-band top its energy is below zero, so it would form until it had pushed the Fermi level back.", "The remaining notes are on the crystal's structure and ground state.", "Another structure of this formula, one from the Materials Project in space group I-4, lies 12 meV per atom below the crystal."], "on_the_method": {"known_error": "Twenty donors' levels were 0.15 eV from measured ones on average, but the seven deeper than 0.1 eV were 0.4 off and the worst 1.4; formation energies were 0.5 eV off for Schottky and Frenkel pairs, nearly all in halides, and a like calculation of neutral oxygen vacancies was 0.8 eV off."}}, "run_times": {"this_property": ["Our DFT code, r²SCAN single point (8 atoms, 75 k-points): 7 s on 4 vCPUs (AMD EPYC).", "Our DFT code, HSE06 single point with band energies (8 atoms, 5×5×5 k-mesh, bands at 1 k-point): 75 s on 16 vCPUs (AMD EPYC).", "Our DFT code, r²SCAN single point with band energies (8 atoms, 147 k-points, bands at 4 k-points): 8 s on 4 vCPUs (AMD EPYC).", "Our DFT code, r²SCAN DFPT Γ-point phonons, permittivity and Born charges with their ground state (8 atoms, 245 k-points, further k-points of its own for the field's response): 2.5 min on 16 vCPUs (Intel Xeon).", "pydefect, finite-size charge corrections, 11 runs: 2 s each on 4 vCPUs (AMD EPYC), summing to 22 s.", "Its runs, timed or not, include those on the perfect crystal, and any on an element, but not those behind its hull of competing phases."]}}